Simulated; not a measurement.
{"formula": "Rb2ZnNp3O12", "space_group": "C2/m", "property": "relaxed structure and formation energy", "method": {"name": "r²SCAN+U (U = 1 eV on Np)", "program": "dft", "known_error": "On 18 oxides and halides of Np and Pu in our tests, each left out of the fit of its elements' energies, it missed measured formation enthalpies by 0.04 eV per atom on average, but, partly against estimated enthalpies, it put some halides 0.05 to 0.27 too low."}, "notes": ["A learned potential took the relaxation's first steps, and DFT finished it. No distortion of lower symmetry was looked for, except any that an order of spins or orbitals brings, so the crystal may be unstable against one.", "The values with spin–orbit coupling rest on a further run, with no atom moved and the spins started along c. All the others leave it out.", "The hull is built from a list of measured and predicted phases of these elements, in the same method. Most of those were relaxed by a learned potential and then loosely by DFT, which in a few left the potential's cell as it was.", "The energies of the metals with a U, and of O₂, F₂ and Cl₂, each have a shift that is fitted to measured formation enthalpies.", "A label such as Np1 counts that element's sites, in the structure's order.", "The formation energy is relative to bcc Rb, hcp Zn, Np's fitted energy and O₂'s fitted energy.", "Our list of phases has no other structure of this formula, so none was compared.", "The moments on neptunium are the spins alone, without the orbital moment, which opposes the spin and is usually as large or larger. The real moments on neptunium, and their order, may be quite different, or they may vanish.", "Neptunium has no stable isotope, so this crystal is radioactive.", "The formation energy isn't corrected for spin–orbit coupling.", "In our tests on NpO₂ and PuO₂, the gap in r²SCAN+U was 0.9 to 1.4 eV too narrow (against the measured gaps in McCleskey et al., J. Appl. Phys. 113, 013515, 2013).", "With spin–orbit coupling a gap in r²SCAN+U is usually too narrow, so it needn't be nearer the real one than the gap without.", "r²SCAN+U can choose the wrong magnetic order, or give one to a crystal that really has none.", "With a U, an order of the f orbitals can distort a crystal far more than it really does."], "caution": "Some of these results are doubtful; see the notes after them.", "structure": {"cell": {"a": 12.498, "b": 7.925, "c": 7.311, "beta": 120.55}, "sites": [["Rb", "4i", 0.3637, 0, 0.6055], ["Zn", "2a", 0, 0, 0], ["Np", "2c", 0, 0, 0.5], ["Np", "4e", 0.25, 0.25, 0], ["O", "4i", 0.0631, 0, 0.3174], ["O", "4i", 0.3188, 0, 0.0628], ["O", "8j", 0.1279, 0.19, 0.0617], ["O", "8j", 0.1316, 0.198, 0.6831]], "relaxed_in": "r²SCAN+U (U = 1 eV on Np)", "before_relaxation": {"source": "a calculated one from the Alexandria database", "space_group": "R-3m", "cell": {"a": 7.915, "c": 17.818}, "sites": [["Rb", "6c", 0, 0, 0.3753], ["Zn", "3a", 0, 0, 0], ["Np", "9d", 0.5, 0, 0.5], ["O", "18h", 0.1281, 0.8719, 0.9353], ["O", "18h", 0.129, 0.871, 0.1905]]}}, "values": {"formation_energy_eV_per_atom": -2.473, "energy_above_hull_meV_per_atom": 62, "band_gap_eV": 1.47, "gap_is_direct": true, "least_direct_gap_eV": 1.47, "density_g_per_cm3": 6.07, "volume_Å3_per_atom": 17.32, "magnetic_order": "ferromagnetic", "kind_of_order_is_decided_in_this_method": false, "net_moment_μB_per_formula_unit": 1.0, "band_gap_with_spin_orbit_eV": 1.05, "dimensions_of_bonding": 3, "is_polar": false, "nearest_neighbours_Å": {"Np–O": 1.86, "Zn–O": 2.04, "Rb–O": 3.21}, "neighbours": {"Rb": "10 O at 3.21 to 3.71 Å [4 more O at 3.85 to 3.92 Å]", "Zn": "6 O (2 at 2.04 and 4 at 2.07 Å) [ZnO₆ octahedron, angles 87 to 93°]", "Np1": "6 O (2 at 1.86 and 4 at 2.17 Å, the nearest two 180° apart) [NpO₆ octahedron, uneven bonds]", "Np2": "6 O (2 at 1.86, 2 at 2.06 and 2 at 2.12 Å) [NpO₆ octahedron, uneven bonds]", "O1 and O3": "1 Np at 1.86 Å, 1 Zn at 2.04 to 2.07 Å and 1 Rb at 3.24 to 3.42 Å", "O2": "2 Np at 2.12 Å (139° apart) and 3 Rb (1 at 3.44, 1 at 3.66 and 1 at 3.71 Å)", "O4": "2 Np at 2.06 and 2.17 Å (136° apart) and 2 Rb at 3.21 and 3.59 Å"}, "shortest_distances_of_other_pairs_Å": {"Zn–Np": 3.66, "Np–Np": 3.93}, "lowest_mixture_of_other_formulas": [{"formula": "Rb2Np2O7", "space_group": "Imma", "share_of_atoms": 0.611, "formation_energy_eV_per_atom": -2.801, "structure_is_by_analogy": true}, {"formula": "NpO3", "space_group": "I4/mcm", "share_of_atoms": 0.222, "formation_energy_eV_per_atom": -2.846, "structure_is_by_analogy": true}, {"formula": "ZnO", "space_group": "P6_3mc", "share_of_atoms": 0.111, "formation_energy_eV_per_atom": -1.71, "structure_is_from": "the Materials Project"}, {"formula": "O2", "share_of_atoms": 0.056}], "energy_above_that_mixture_meV_per_atom": 62}, "notes_on_the_results": {"notes": ["The crystal's relaxation began in space group R-3m with 18 atoms in the primitive cell, and didn't keep that symmetry.", "Through its 6 O, Zn shares corners with 6 Np. Through its 6 O, each Np shares corners with 2 Zn and 4 Np (Np–O–Np 136 to 139°). That count leaves out Rb.", "The magnetic order is undecided, since the lowest states are too close to rank with confidence. The spins lie 7.3 Å or more apart and hardly couple, so they would be paramagnetic at all but the lowest temperatures.", "Occupations of the f shells' natural orbitals, out of 1 for each spin, with U = 1 eV on Np: Np1, majority 1.00, 0.54, 0.27 × 2, 0.16 × 2, 0.09 and minority 0.46, 0.22, 0.20, 0.14, 0.13, 0.09, 0.00; Np2, 0.53, 0.34, 0.30, 0.23 × 2, 0.18, 0.00 in both spins. These 5f orbitals are found without spin–orbit coupling, which would mix them, so the real states are combinations of them.", "The electrons with a U may settle in several states, and this is the lowest that a search found in this cell. The orbitals with a U have less symmetry than the starting structure, and the atoms were free to follow.", "The band gap is direct, at Γ. Both edges of the gap belong to the minority spin."]}, "run_times": {"relaxation_and_ground_state": ["The learned potential PET-OMat, first guess at the structure, which DFT may not use (18 atoms): 9 s on 4 vCPUs (AMD EPYC).", "r²SCAN+U single point, 12 runs (18 atoms): from 37 s to 1.7 min (both of those: 3×3×3 k-mesh, spin-polarised) on 4 vCPUs, summing to 12 min.", "r²SCAN+U single point, 12 runs (spin-polarised): from 17 s (18 atoms, 48 k-points, light settings) to 2.9 min (36 atoms, 72 k-points) on 16 vCPUs (Intel Xeon), summing to 11 min.", "r²SCAN+U search for the lowest filling of the orbitals, 3 runs (18 atoms, 2×2×2 k-mesh, spin-polarised, light settings): 30 s to 5.0 min each on 4 vCPUs, summing to 10 min.", "r²SCAN+U relaxation, 2 runs (18 atoms, spin-polarised): 49 s (36 k-points, 2 steps) and 88 s (3×3×3 k-mesh, 11 steps) on 16 vCPUs (Intel Xeon).", "r²SCAN+U relaxation, unconverged (18 atoms, 3×3×3 k-mesh, spin-polarised, 30 steps): 5.4 min on 16 vCPUs (Intel Xeon).", "r²SCAN+U single point with band energies, 3 runs (18 atoms, spin-polarised): from 17 s (24 k-points, bands at 14 k-points) to 56 s (144 k-points, bands at 91 k-points) on 16 vCPUs, summing to 1.8 min.", "r²SCAN+U+SOC single point with band energies, 2 runs (18 atoms, 24 k-points): 1.8 min (bands at 14 k-points) and 7.4 min (with a search for the band edges over many further k-points) on 16 vCPUs (Intel Xeon).", "Together these used 9.5 vCPU-hours."]}}